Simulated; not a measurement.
{"formula": "Mg3GaAl", "space_group": "Immm", "property": "plasma frequency and Fermi velocity", "method": {"name": "r²SCAN", "program": "The DFT code and BoltzTraP2 26.3.1", "known_error": "In our tests on 28 metals, its plasma frequencies missed the measured ones by 13% in the median and were mostly too high, most of all in the magnets Fe and FeSn, at 1.7 and 2.6 times the measured."}, "notes": ["BoltzTraP2 interpolated the bands from 4804 irreducible k-points. The sums over the Fermi surface are at 300 K, without spin–orbit coupling. The plasma frequency is Drude's, unscreened. All electrons are taken to have one mean free path λ, which isn't calculated. Correlations that make electrons heavier are left out."], "caution": "The crystal's structure or ground state is in some doubt; see the notes after the results.", "values": {"plasma_frequency_eV": 5.22, "rms_fermi_velocity_1e5_m_per_s": 7.98, "resistivity_times_mean_free_path_1e-16_ohm_m2": 15.4, "lowest_plasma_frequency_eV": 4.25, "highest_plasma_frequency_eV": 5.87, "resistivity_times_mean_free_path_along_best_axis_1e-16_ohm_m2": 13.3, "resistivity_times_mean_free_path_along_worst_axis_1e-16_ohm_m2": 21.3}, "structure": {"cell": {"a": 5.523, "b": 8.356, "c": 8.76}, "sites": [["Mg", "4e", 0.2528, 0, 0], ["Mg", "8l", 0, 0.3198, 0.1785], ["Ga", "4i", 0, 0, 0.2695], ["Al", "4h", 0, 0.1891, 0.5]], "relaxed_in": "r²SCAN", "starting_structure": "a calculated one from the Alexandria database"}, "ground_state": {"method": "r²SCAN", "program": "dft", "energy_above_hull_meV_per_atom": 69, "magnetic_order": "none"}, "notes_on_the_results": {"notes": ["The plasma frequency is 5.87 eV along a, 5.41 along c and 4.25 along b, with a root mean square of 5.22. On their own k-mesh, these sums have 0.33 states per eV and atom at the Fermi level.", "The resistivity times λ is 13.3 × 10⁻¹⁶ Ω m² along a, 13.9 along c and 21.3 along b, with a harmonic mean of 15.4.", "The remaining notes are on the crystal's structure and ground state.", "The crystal's relaxation moved far from the starting structure.", "The crystal's relaxation began in space group P-1 with 10 atoms in the primitive cell, and ended within 0.03 Å of the higher symmetry of space group Immm."]}, "run_times": {"this_property": ["r²SCAN single point with band energies, 8 runs (10 atoms, 252 k-points): from 10 s (bands at 542 k-points) to 39 s (bands at 1,668 k-points) on 16 vCPUs, summing to 2.6 min.", "BoltzTraP2, band interpolation and Boltzmann transport, 3 runs (10 atoms): from 8 s (6 bands, 221 irreducible k-points) to 16 s (7 bands, 1,668 irreducible k-points) on 4 vCPUs (Intel Xeon), summing to 34 s.", "BoltzTraP2, band interpolation and Boltzmann transport (10 atoms, 7 bands, 4,804 irreducible k-points): 89 s on 32 vCPUs (AMD EPYC).", "Together these used 92 vCPU-minutes."]}}